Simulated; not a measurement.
{"formula": "ZrRhZnIn", "space_group": "F-43m", "property": "orbital make-up of the electronic states", "method": {"name": "r²SCAN, with Löwdin's projections of the states", "program": "our DFT code", "known_error": "In our tests on 61 crystals, our DFT code and VASP agreed within 0.05 eV on a centre and 1 point on a share nine times in ten, but another choice of orbitals often changes a share by 10 to 60% of itself, and typically moves a centre by 0.1 eV, or by 0.3 for an early metal's d and 0.7 for a metal's p."}, "notes": ["Our DFT code projects the states on free atoms' orbitals, made orthogonal by Löwdin's method, and our own script averages over energy, so counts and shares are approximate.", "A shell's centre is the mean energy of the middle 80% of its filled states, over all its element's atoms, and its marks are the means around their 10% and 90% points. Its count includes its share of the bonds, so a formally empty shell has one too.", "In our tests against measurement (in arXiv:1505.05245 and arXiv:2007.11150), r²SCAN put the d states of Zn and Cd 1.6 to 3.2 eV too high.", "Energies are from the Fermi level, and states are counted down to −12 eV, or −17 for Zr 4d, Zn 3d, In 5s and In 5p. A shell may have gaps between its marks, so its centre is a mean and needn't be a level. Weight in a distant band can pull a mark far out, and the centre too.", "Densities of states are of both spins, and are converged to about 5%, except beside narrow peaks and in dips. Those at the Fermi level are averaged over about 0.1 eV, so beside a steep edge they take in its tail.", "The rest of the states lies in shells that aren't named, such as most elements' outer s, or in no orbital, as between the atoms. Most metals' empty p shells aren't projected on, so their neighbours' counts and shares take in part of that weight.", "These states are calculated without spin–orbit coupling, which would split In 5p."], "structure": {"cell": {"a": 6.508}, "sites": [["Zr", "4a", 0, 0, 0], ["Rh", "4c", 0.25, 0.25, 0.25], ["Zn", "4d", 0.75, 0.75, 0.75], ["In", "4b", 0.5, 0.5, 0.5]], "relaxed_in": "r²SCAN", "starting_structure": "a calculated one from the Alexandria database"}, "values": {"filled_shells": {"Zr 4d": {"electrons_per_atom": 3.3, "centre_eV": -2.12, "lower_mark_eV": -5.7, "upper_mark_eV": -0.2}, "Rh 4d": {"electrons_per_atom": 8.4, "centre_eV": -2.36, "lower_mark_eV": -3.9, "upper_mark_eV": -1.0}, "Zn 3d": {"electrons_per_atom": 9.9, "centre_eV": -7.7, "lower_mark_eV": -7.9, "upper_mark_eV": -7.5}, "In 5s": {"electrons_per_atom": 1.2, "centre_eV": -6.64, "lower_mark_eV": -8.4, "upper_mark_eV": -2.7}, "In 5p": {"electrons_per_atom": 2.7, "centre_eV": -3.09, "lower_mark_eV": -6.3, "upper_mark_eV": -0.6}}, "states_at_the_fermi_level_per_eV_per_atom": 0.38, "mean_states_per_eV_per_atom_in_ranges_from_the_fermi_level": {"−1.5 to 0 eV": 0.65, "−0.3 to 0 eV": 0.65, "0 to 0.3 eV": 0.16, "0 to 1.5 eV": 0.28}, "shares_at_the_fermi_level_percent": {"Zr 4d": 48, "Rh 4d": 28, "In 5p": 15, "Zn 3d": 1, "In 5s": 1, "the rest": 7}, "states_at_the_fermi_level_per_eV_per_atom_of_its_element": {"Zr 4d": 0.73, "Rh 4d": 0.42, "Zn 3d": 0.016, "In 5s": 0.008, "In 5p": 0.23}}, "ground_state": {"method": "r²SCAN", "program": "our DFT code", "energy_above_hull_meV_per_atom": 61, "magnetic_order": "none"}, "notes_on_the_results": {"notes": ["Within 1.5 eV of the Fermi level the density of states, per eV and atom and averaged over about 0.1 eV, is highest (0.78) at −0.80 eV. It stays above half of that from −1.48 to −0.03 eV. Within 1.5 eV of the Fermi level it is lowest (0.14) at +0.20 eV."]}, "run_times": {"this_property": ["Our DFT code, r²SCAN single point with density of states (4 atoms, 10×10×10 k-mesh, 18×18×18 k-mesh for the density of states): 21 s on 4 vCPUs (AMD EPYC)."]}}